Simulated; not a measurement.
{"formula": "LiNiPtO4", "space_group": "Imma", "property": "relaxed structure and formation energy", "method": {"name": "r²SCAN+U (U = 2.4 eV on Ni)", "program": "our DFT code", "known_error": "On oxides and halides with a U in our tests, it missed measured formation enthalpies by 0.03 eV per atom and volumes by 1% on average. Its competing phases and elements may have used any of our builds. Put on one zero, their energies agreed within 0.13 meV per atom in nine of ten, but about one magnetic run in fifty ended in another state."}, "notes": ["A learned potential took the relaxation's first steps, and DFT finished it. No distortion of lower symmetry was looked for, except any that an order of spins or orbitals brings, so the crystal may be unstable against one.", "The values with spin–orbit coupling rest on a further run, with no atom moved and the spins started along c. All the others leave it out. In our tests on six compounds, our DFT code and VASP differed by 0.01 eV per atom on average in the coupling's effect on the formation energy.", "The hull is built from a list of measured and predicted phases of these elements, in the same method. Most of those were relaxed by a learned potential and then loosely by DFT, which in a few left the potential's cell as it was.", "The energies of the metals with a U, and of O₂, F₂ and Cl₂, each have a shift that is fitted to measured formation enthalpies.", "A label such as O1 counts that element's sites, in the structure's order.", "The formation energy is relative to bcc Li, Ni's fitted energy, fcc Pt and O₂'s fitted energy.", "Our list of phases has no other structure of this formula, so none was compared.", "Its gap is called direct or indirect in the zone of the magnetic cell, which is twice as large as the crystal's primitive cell and folds its bands.", "In our tests on oxides, the gap in r²SCAN with a U missed measured ones by 0.5 eV on average, and was about as often too wide as too narrow.", "r²SCAN+U can choose the wrong magnetic order, or give one to a crystal that really has none."], "caution": "Some of these results are doubtful; see the notes after them.", "structure": {"cell": {"a": 5.666, "b": 6.096, "c": 8.559}, "sites": [["Li", "4e", 0, 0.25, 0.6373], ["Ni", "4c", 0.25, 0.25, 0.25], ["Pt", "4a", 0, 0, 0], ["O", "8h", 0, 0.0385, 0.2319], ["O", "8i", 0.2328, 0.25, 0.0044]], "relaxed_in": "r²SCAN+U (U = 2.4 eV on Ni)", "before_relaxation": {"source": "a calculated one from the Alexandria database", "space_group": "Imma", "cell": {"a": 5.825, "b": 6.164, "c": 8.648}, "sites": [["Li", "4e", 0, 0.25, 0.6397], ["Ni", "4c", 0.25, 0.25, 0.25], ["Pt", "4a", 0, 0, 0], ["O", "8h", 0, 0.0324, 0.2309], ["O", "8i", 0.2289, 0.25, 0.0039]]}}, "values": {"formation_energy_eV_per_atom": -1.234, "energy_above_hull_meV_per_atom": 0, "band_gap_eV": 0.21, "gap_is_direct": false, "least_direct_gap_eV": 0.65, "density_g_per_cm3": 7.3, "volume_Å3_per_atom": 10.56, "magnetic_order": "antiferromagnetic", "kind_of_order_is_decided_in_this_method": false, "net_moment_μB_per_formula_unit": 0.0, "formation_energy_with_spin_orbit_eV_per_atom": -1.247, "band_gap_with_spin_orbit_eV": 0.18, "dimensions_of_bonding": 3, "is_polar": false, "nearest_neighbours_Å": {"Ni–O": 1.92, "Li–O": 1.94, "Pt–O": 2.0}, "neighbours": {"Li": "4 O (2 at 1.94 and 2 at 2.08 Å) [LiO₄ tetrahedron, angles 103 to 115°]", "Ni": "6 O (4 at 1.92 and 2 at 2.10 Å) [NiO₆ octahedron, angles 83 to 97°]", "Pt": "6 O (2 at 2.00 and 4 at 2.02 Å) [PtO₆ octahedron, angles 82 to 98°]", "O1": "2 Ni at 1.92 Å, 1 Pt at 2.00 Å and 1 Li at 2.08 Å", "O2": "1 Li at 1.94 Å, 2 Pt at 2.02 Å and 1 Ni at 2.10 Å"}, "shortest_distances_of_other_pairs_Å": {"Ni–Ni": 2.83, "Ni–Pt": 2.98, "Pt–Pt": 3.05, "Li–Pt": 3.42, "Li–Li": 3.43, "Li–Ni": 3.5}, "lowest_mixture_of_other_formulas": [{"formula": "Li2NiPt3O8", "space_group": "P4_332", "share_of_atoms": 0.667, "formation_energy_eV_per_atom": -1.21, "structure_is_by_analogy": true}, {"formula": "LiNi2O4", "space_group": "P4_332", "share_of_atoms": 0.333, "formation_energy_eV_per_atom": -1.234, "structure_is_from": "the Materials Project"}], "energy_above_that_mixture_meV_per_atom": -17}, "notes_on_the_results": {"notes": ["Through its 4 O, Li shares corners with 6 Ni and 6 Pt. Through its 6 O, Ni shares edges with 2 Ni and 4 Pt, and corners with 6 Li. Through its 6 O, Pt shares edges with 4 Ni and 2 Pt, and corners with 6 Li.", "The relaxed crystal is itself among the listed phases, one from Alexandria.", "The magnetic order is undecided, since the lowest states are too close to rank with confidence.", "The gap depends on the order: in r²SCAN+U and on the same k-points, another state, with a net moment of 1.0 μB per formula unit, has a gap that is 0.06 eV narrower.", "Occupations of the d shells' natural orbitals, out of 1 for each spin, with U = 2.4 eV on Ni: Ni, majority 1.00 × 3, 0.99, 0.66 and minority 1.00 × 3, 0.32, 0.22.", "The electrons with a U may settle in several states, and this is the lowest that a search found in this cell."]}, "run_times": {"relaxation_and_ground_state": ["The learned potential PET-OMat, first guess at the structure, which DFT may not use (14 atoms): 7 s on 4 vCPUs (AMD EPYC).", "Our DFT code, r²SCAN+U single point, 14 runs: from 8 s (14 atoms, 72 k-points, light settings) to 33 s (14 atoms, 4×4×4 k-mesh, spin-polarised) on 4 vCPUs (Intel Xeon), summing to 4.8 min.", "Our DFT code, r²SCAN+U single point, 7 runs (spin-polarised): from 9 s (14 atoms, 288 k-points) to 38 s (28 atoms, 48 k-points, light settings) on 16 vCPUs, summing to 2.8 min.", "Our DFT code, r²SCAN+U search for the lowest filling of the orbitals, 3 runs (spin-polarised, light settings): from 32 s (14 atoms, 16 k-points) to 39 s (28 atoms, 8 k-points) on 4 vCPUs (Intel Xeon), summing to 1.8 min.", "Our DFT code, r²SCAN+U relaxation, 2 runs (spin-polarised): 29 s (14 atoms, 288 k-points, 8 steps) and 67 s (28 atoms, 144 k-points, 6 steps) on 16 vCPUs (Intel Xeon).", "Our DFT code, r²SCAN+U single point with band energies, 4 runs (28 atoms, spin-polarised): from 35 s (144 k-points, bands at 108 k-points) to 52 s (36 k-points, bands at 15 k-points) on 16 vCPUs (Intel Xeon), summing to 2.9 min.", "Our DFT code, r²SCAN+U+SOC single point with band energies (28 atoms, 36 k-points, bands at 15 k-points): 27 s on 16 vCPUs (AMD EPYC).", "Together these used 2.5 vCPU-hours."]}}